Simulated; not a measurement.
{"formula": "Li2NiW2O8", "space_group": "P-1", "property": "Bader charges", "method": {"name": "r²SCAN+U (U = 2.4 eV on Ni and 3 eV on W), with Bader's analysis of the density", "program": "our DFT code", "known_error": "In our tests on over 100 crystals, our DFT code's and VASP's mean charges of an element differed by 0.01 e in the median, and by about 0.3 e at most, in perchlorates, where our DFT code's match a calculation with all the electrons."}, "notes": ["Sites are numbered by element in the order of the structure's list, and are given only where an element's atoms differ by 0.05 e or more.", "A Bader charge is not an oxidation state: in a salt it's usually smaller, and in an alloy it also counts how the atoms share the space.", "Our own script averages the atoms' charges, and gives any maximum of the density on a bond between two like atoms of a non-metal or metalloid to those atoms.", "The values leave out spin–orbit coupling.", "The remaining notes are on the crystal's structure and ground state.", "In our tests on oxides of divalent Mn or Ni, the gap in r²SCAN with a U was mostly too narrow, by up to 1.8 eV.", "r²SCAN+U can choose the wrong magnetic order, or give one to a crystal that really has none."], "values": {"mean_charges_e": {"Li": 0.91, "Ni": 1.42, "W": 3.15, "O": -1.19}, "charges_of_unlike_sites_e": {"O1": -1.12, "O2": -1.25, "O3": -1.22, "O4": -1.18}, "mean_basin_volumes_Å3": {"Li": 2.9, "Ni": 8.8, "W": 8.9, "O": 12.7}}, "structure": {"cell": {"a": 4.904, "b": 5.595, "c": 5.825, "alpha": 108.88, "beta": 91.48, "gamma": 115.45}, "sites": [["Li", "2i", 0.4684, 0.9315, 0.2549], ["Ni", "1a", 0, 0, 0], ["W", "2i", 0.2372, 0.4661, 0.6679], ["O", "2i", 0.012, 0.7526, 0.1883], ["O", "2i", 0.0484, 0.7211, 0.6683], ["O", "2i", 0.457, 0.2752, 0.5425], ["O", "2i", 0.466, 0.241, 0.0769]], "relaxed_in": "r²SCAN+U (U = 2.4 eV on Ni and 3 eV on W)", "starting_structure": "a measured one from the Crystallography Open Database"}, "ground_state": {"method": "r²SCAN+U", "program": "our DFT code", "energy_above_hull_meV_per_atom": 0, "magnetic_order": "antiferromagnetic"}, "run_times": {"this_property": ["Our DFT code, r²SCAN+U single point with Bader charges (26 atoms, 168 k-points, spin-polarised): 1.7 min on 16 vCPUs (AMD EPYC)."]}}